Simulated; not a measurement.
{"formula": "Ti3Pt3Zn2", "space_group": "Immm", "property": "orbital make-up of the electronic states", "method": {"name": "r²SCAN, with Löwdin's projections of the states", "program": "our DFT code", "known_error": "In our tests on 61 crystals, our DFT code and VASP agreed within 0.05 eV on a centre and 1 point on a share nine times in ten, but another choice of orbitals often changes a share by 10 to 60% of itself, and typically moves a centre by 0.1 eV, or by 0.3 for an early metal's d and 0.7 for a metal's p."}, "notes": ["Our DFT code projects the states on free atoms' orbitals, made orthogonal by Löwdin's method, and our own script averages over energy, so counts and shares are approximate.", "A shell's centre is the mean energy of the middle 80% of its filled states, over all its element's atoms, and its marks are the means around their 10% and 90% points. Its count includes its share of the bonds, so a formally empty shell has one too.", "In our tests against measurement (in arXiv:1505.05245 and arXiv:2007.11150), r²SCAN put the d states of Zn and Cd 1.6 to 3.2 eV too high.", "Energies are from the Fermi level, and states are counted down to −12 eV, or −17 for Ti 3d and Zn 3d. A shell may have gaps between its marks, so its centre is a mean and needn't be a level. Weight in a distant band can pull a mark far out, and the centre too.", "Densities of states are of both spins, and are converged to about 5%, except beside narrow peaks and in dips. Those at the Fermi level are averaged over about 0.1 eV, so beside a steep edge they take in its tail.", "The rest of the states lies in shells that aren't named, such as most elements' outer s, or in no orbital, as between the atoms. Most metals' empty p shells aren't projected on, so their neighbours' counts and shares take in part of that weight.", "These states are calculated without spin–orbit coupling, which would split Pt 5d.", "The remaining notes are on the crystal's structure and ground state.", "r²SCAN can give a metal moments that are too large, or that the real one lacks, and can choose the wrong order."], "values": {"filled_shells": {"Ti 3d": {"electrons_per_atom": 3.0, "centre_eV": -2.09, "lower_mark_eV": -5.4, "upper_mark_eV": -0.3}, "Pt 5d": {"electrons_per_atom": 9.0, "centre_eV": -4.04, "lower_mark_eV": -5.7, "upper_mark_eV": -2.2}, "Zn 3d": {"electrons_per_atom": 9.9, "centre_eV": -7.61, "lower_mark_eV": -8.0, "upper_mark_eV": -6.8}}, "states_at_the_fermi_level_per_eV_per_atom": 0.41, "mean_states_per_eV_per_atom_in_ranges_from_the_fermi_level": {"−1.5 to 0 eV": 0.64, "−0.3 to 0 eV": 0.44, "0 to 0.3 eV": 0.41, "0 to 1.5 eV": 0.87}, "shares_at_the_fermi_level_percent": {"Ti 3d": 69, "Pt 5d": 14, "Zn 3d": 1, "the rest": 16}, "states_at_the_fermi_level_per_eV_per_atom_of_its_element": {"Ti 3d": 0.75, "Pt 5d": 0.16, "Zn 3d": 0.009}}, "structure": {"cell": {"a": 3.965, "b": 3.988, "c": 15.086}, "sites": [["Ti", "2a", 0, 0, 0], ["Ti", "4j", 0.5, 0, 0.3762], ["Pt", "2c", 0.5, 0.5, 0], ["Pt", "4j", 0.5, 0, 0.132], ["Zn", "4i", 0, 0, 0.2496]], "relaxed_in": "r²SCAN", "starting_structure": "a calculated one from the Alexandria database"}, "ground_state": {"method": "r²SCAN", "program": "our DFT code", "energy_above_hull_meV_per_atom": 57, "magnetic_order": "antiferromagnetic"}, "notes_on_the_results": {"notes": ["Within 1.5 eV of the Fermi level the density of states, per eV and atom and averaged over about 0.1 eV, is highest (1.40) at +0.85 eV. Within 1.5 eV of the Fermi level it is lowest (0.39) at +0.25 eV."]}, "run_times": {"this_property": ["Our DFT code, r²SCAN single point with density of states (16 atoms, 405 k-points, 2,601-point k-mesh for the density of states, spin-polarised): 2.6 min on 16 vCPUs (AMD EPYC)."]}}